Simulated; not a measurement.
{"formula": "Ba3Mn2S7", "space_group": "I4/mmm", "property": "orbital make-up of the electronic states", "method": {"name": "r²SCAN, with Löwdin's projections of the states", "program": "our DFT code", "known_error": "In our tests on 61 crystals, our DFT code and VASP agreed within 0.05 eV on a centre and 1 point on a share nine times in ten, but another choice of orbitals often changes a share by 10 to 60% of itself, and typically moves a centre by 0.1 eV, or by 0.3 for an early metal's d and 0.7 for a metal's p."}, "notes": ["Our DFT code projects the states on free atoms' orbitals, made orthogonal by Löwdin's method, and our own script averages over energy, so counts and shares are approximate.", "A shell's centre is the mean energy of the middle 80% of its filled states, over all its element's atoms, and its marks are the means around their 10% and 90% points. Its count includes its share of the bonds, so a formally empty shell has one too.", "Energies are from the Fermi level, and states are counted down to −12 eV, or −17 for Ba 5p and S 3p. A shell may have gaps between its marks, so its centre is a mean and needn't be a level. Weight in a distant band can pull a mark far out, and the centre too.", "Densities of states are of both spins, and are converged to about 5%, except beside narrow peaks and in dips. Those at the Fermi level are averaged over about 0.1 eV, so beside a steep edge they take in its tail.", "The rest of the states lies in shells that aren't named, such as most elements' outer s, or in no orbital, as between the atoms. Most metals' empty p shells aren't projected on, so their neighbours' counts and shares take in part of that weight.", "The empty d shell of Ba is projected on for the shares, and not for the counts.", "The d shell of Ba is wide enough to take in part of the neighbours' states, so its weight at the Fermi level can be too high.", "These states are calculated without spin–orbit coupling, which would split Ba 5p.", "The remaining notes are on the crystal's structure and ground state.", "Without a U, r²SCAN can turn an insulating sulfide or selenide with moments into a metal, as r²SCAN did GaV₄S₈ in our tests, though most such metals had no gap in HSE06 either.", "r²SCAN can give a metal moments that are too large, or that the real one lacks, and can choose the wrong order."], "caution": "The crystal's structure or ground state is in some doubt; see the notes after the results.", "structure": {"cell": {"a": 4.768, "c": 24.994}, "sites": [["Ba", "2a", 0, 0, 0], ["Ba", "4e", 0, 0, 0.1793], ["Mn", "4e", 0, 0, 0.3991], ["S", "2b", 0, 0, 0.5], ["S", "4e", 0, 0, 0.3059], ["S", "8g", 0, 0.5, 0.0916]], "relaxed_in": "r²SCAN", "starting_structure": "a calculated one from the Alexandria database"}, "values": {"filled_shells": {"Ba 5p": {"electrons_per_atom": 6.0, "centre_eV": -12.05, "lower_mark_eV": -13.0, "upper_mark_eV": -11.2}, "Mn 3d": {"electrons_per_atom": 5.3, "centre_eV": -3.25, "lower_mark_eV": -4.5, "upper_mark_eV": -1.3}, "S 3p": {"electrons_per_atom": 5.0, "centre_eV": -2.15, "lower_mark_eV": -4.4, "upper_mark_eV": -0.5}}, "states_at_the_fermi_level_per_eV_per_atom": 0.38, "mean_states_per_eV_per_atom_in_ranges_from_the_fermi_level": {"−1.5 to 0 eV": 0.9, "−0.3 to 0 eV": 0.54, "0 to 0.3 eV": 0.3, "0 to 1.5 eV": 0.17}, "shares_at_the_fermi_level_percent": {"S 3p": 87, "Mn 3d": 6, "Ba 5d": 4, "the rest": 3}, "states_at_the_fermi_level_per_eV_per_atom_of_its_element": {"Ba 5d": 0.057, "Mn 3d": 0.15, "S 3p": 0.57}}, "ground_state": {"method": "r²SCAN", "program": "our DFT code", "energy_above_hull_meV_per_atom": 80, "magnetic_order": "ferromagnetic", "kind_of_order_is_decided_in_this_method": false}, "notes_on_the_results": {"notes": ["Within 1.5 eV of the Fermi level the density of states, per eV and atom and averaged over about 0.1 eV, is highest (1.42) at −1.45 eV. It stays above half of that from −1.93 to −0.58 eV, which reaches beyond those 1.5 eV. Within 1.5 eV of the Fermi level it is lowest (0.088) at +1.10 eV.", "The remaining notes are on the crystal's structure and ground state.", "The magnetic order is undecided, since the lowest states are too close to rank with confidence."]}, "run_times": {"this_property": ["Our DFT code, r²SCAN single point with density of states, 2 runs (12 atoms, 8×8×8 k-mesh, 14×14×14 k-mesh for the density of states, spin-polarised): 70 to 75 s each on 16 vCPUs (AMD EPYC).", "Of these, the runs added for the analysis of the shells (methods run: r²SCAN) used 20 vCPU-minutes.", "Of these, the runs added for the analysis of the Fermi level (methods run: r²SCAN) used 19 vCPU-minutes.", "A calculation may also rest on runs that weren't added for it."]}}